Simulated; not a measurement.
{"formula": "Co2VSi", "space_group": "P4/mmm", "property": "relaxed structure and formation energy", "method": {"name": "r²SCAN", "program": "dft", "known_error": "On alloys and other crystals with few anions or none in our tests, it missed measured formation enthalpies by 0.05 eV per atom and volumes by 1.5% on average. Its competing phases and elements may have used any of our builds. Put on one zero, their energies agreed within 0.13 meV per atom in nine of ten, but about one magnetic run in fifty ended in another state."}, "notes": ["A learned potential took the relaxation's first steps, and DFT finished it. No distortion of lower symmetry was looked for, except any that an order of spins or orbitals brings, so the crystal may be unstable against one.", "The hull is built from a list of measured and predicted phases of these elements, in the same method. Most of those were relaxed by a learned potential and then loosely by DFT, which in a few left the potential's cell as it was.", "In our tests the cohesive energies of 22 transition metals missed by 0.4 eV per atom on average, and a compound carries its elements' errors in proportion.", "The states at the Fermi level are averaged over about 0.1 eV.", "r²SCAN puts the magnetic metals Cr, Fe and Co too low in energy beside many of their compounds, so one that has been made can seem unstable, most of all where that element is among its competing phases. In our tests, the formation energies of CoSb, Co₂P, Zr₂Co, HfCo₂, FeGe, FeSi and Cr₃Si lay about 0.1 to 0.2 eV per atom above measured ones, but those of Pt's alloys with Cr or Fe (CrPt₃, FePt, FePt₃ and Fe₃Pt) lay about as far below."], "values": {"formation_energy_eV_per_atom": -0.313, "energy_above_hull_meV_per_atom": 152, "cohesive_energy_eV_per_atom": 5.01, "band_gap_eV": 0.0, "states_at_fermi_level_per_eV_per_atom": 0.45, "unenhanced_sommerfeld_coefficient_mJ_per_K2_per_mol_of_atoms": 1.05, "density_g_per_cm3": 7.55, "volume_Å3_per_atom": 10.83, "magnetic_order": "none", "dimensions_of_bonding": 3, "is_polar": false, "nearest_neighbours_Å": {"Co–Si": 2.31, "Co–V": 2.58}, "neighbours": {"Co": "4 Si at 2.31 Å, 4 V at 2.58 Å and 5 Co (4 at 2.60 and 1 at 2.78 Å)", "V": "8 Co at 2.58 Å and 4 V at 2.60 Å [cuboctahedron]", "Si": "8 Co at 2.31 Å and 4 Si at 2.60 Å [distorted cuboctahedron]"}, "shortest_distances_of_other_pairs_Å": {"V–Si": 3.19}, "lowest_mixture_of_other_formulas": [{"formula": "VCoSi", "space_group": "Pnma", "share_of_atoms": 0.75, "formation_energy_eV_per_atom": -0.542, "structure_is_from": "the Materials Project"}, {"formula": "Co", "share_of_atoms": 0.25}], "energy_above_that_mixture_meV_per_atom": 93}, "structure": {"cell": {"a": 2.605, "c": 6.384}, "sites": [["Co", "2g", 0, 0, 0.2825], ["V", "1c", 0.5, 0.5, 0], ["Si", "1d", 0.5, 0.5, 0.5]], "relaxed_in": "r²SCAN", "before_relaxation": {"source": "a calculated one from the Alexandria database", "space_group": "P4/mmm", "cell": {"a": 2.632, "c": 6.443}, "sites": [["Co", "2g", 0, 0, 0.2812], ["V", "1c", 0.5, 0.5, 0], ["Si", "1d", 0.5, 0.5, 0.5]]}}, "notes_on_the_results": {"notes": ["The formation energy is relative to ferromagnetic fcc Co (lower in r²SCAN than its usual form), bcc V and diamond Si.", "The crystal lies 152 meV per atom above another structure of this formula, one from the Materials Project in space group Fm-3m. That structure has a formation energy of −0.465 eV per atom and 11.2 Å³ per atom, and is listed with 4 atoms in its primitive cell. On its own mesh of k-points, that structure's gap is zero in r²SCAN. The Materials Project or the COD lists a sample in that space group.", "Weak moments appear on a coarse mesh of k-points, but the finest leaves only a net 0.06 μB in its cell of 4 atoms, which counts as a trace."]}, "run_times": {"relaxation_and_ground_state": ["The learned potential PET-OMat, first guess at the structure, which DFT may not use (4 atoms): 9 s on 4 vCPUs (AMD EPYC).", "r²SCAN single point, 18 runs: from 7 s (4 atoms, 726 k-points, light settings) to 29 s (8 atoms, 384 k-points, spin-polarised, light settings) on 4 vCPUs (Intel Xeon), summing to 3.9 min.", "r²SCAN single point, 2 runs (8 atoms, 2,366 k-points, spin-polarised): 23 to 31 s each on 16 vCPUs (AMD EPYC).", "r²SCAN relaxation (4 atoms, 784 k-points, spin-polarised, 7 steps): 25 s on 4 vCPUs (Intel Xeon).", "r²SCAN relaxation, 2 runs (4 atoms, 4,732 k-points): 11 s (spin-polarised, 4 steps) and 14 s (6 steps) on 16 vCPUs.", "r²SCAN single point with band energies (4 atoms, 968 k-points, bands at 413 k-points): 7 s on 4 vCPUs (Intel Xeon).", "Together these used 39 vCPU-minutes."]}}